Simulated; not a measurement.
{"subject": "A step of wet etching: the Si–N bond of Si(CH₂SiH₃)(OH)₂–NHSiH₃, attacked in water by F⁻, with 3 further water molecules", "context": "The cluster is a free molecule that stands for one site of SiCN, with no lattice to hold it. The etchant is met in ammonium fluoride and buffered HF. Clusters and etchants are crossed systematically, so this needn't be a workable etch, and one step's rate isn't a film's etch rate.", "cluster_smiles": "O[Si:1](O)(C[SiH3])[NH:2][SiH3]", "etchant_smiles": "[F-:3]", "numbered_atoms": "1 is the centre, 2 leaves it, and 3 or an atom like it attacks. Protons on N, O, S and halogens are free to move, so the names are of the starting forms.", "total_charge": -1, "method": {"search": "A learned potential (OrbMol-v2), with a correction for the solvent that we fitted to DFT, searched at random for the complexes, intermediates and saddles, with protons passing directly or by way of the other molecules. It kept only paths on which the named etchant breaks the named bond, though a water may bind the centre too, and which leave the cluster's other bonds whole. So an attack by another of the molecules, on another bond or on a capping group may be faster. Most of that search ran on a quicker network that we taught to copy the potential, which then refined the lowest. All structures are closed shells, so no path by way of radicals, or of the solid's own electrons and holes, was searched.", "structures_and_vibrations": "B3LYP-D4 in PySCF, in a C-PCM continuum of water with SMD's radii (but at least 2 Å for metals), then converged the lowest candidates, followed each saddle downhill to both its ends by relaxations in short steps, and gave the vibrations, by differences of its forces. Its basis is def2-SVP on H to F, and def2-TZVP on heavier atoms without the main groups' f functions, with diffuse functions on N, chalcogens and halogens. Every structure, vibration and energy here is from DFT or beyond. ", "energies": "Final energies are single points by PySCF, in the def2-TZVPD basis with density fitting, in SMD's continuum of water at 25 °C, with SMD18's radii for Br and I and at least 2 Å for each metal. Elements past Kr have def2's scalar-relativistic core potentials, and there is no other relativity, no spin–orbit coupling and no counterpoise correction. The second continuum is C-PCM, with 1.2 times the van der Waals radii (1.32 Å for H, and at least 2.4 Å for metals) and no surface tensions. The values in a vacuum are on the same structures. There most ions with two or more negative charges don't bind their last electrons, which only the basis holds in. CCSD(T) is a composite estimate of its basis limit in a vacuum, with ωB97M-V's solvation energy added: Hartree–Fock in quadruple zeta, MP2's correlation extrapolated from triple and quadruple zeta (both by PySCF), and Psi4's DLPNO-CCSD(T) less its local MP2 in triple zeta, with its normal cut-offs, but for a tight one on pairs and looser ones on triples. The bases are jun-cc-pV(n+d)Z for H, B to F and Al to Cl, cc-pwCVnZ for the d block, and aug-cc-pwCVnZ less its highest diffuse shell for the heavier p block, with core potentials from Cu on. The d block's outer cores and the heavier p block's d shells are correlated, and other cores are frozen. On 14 small reactions of ours, the local approximation was 0.014 eV (0.6% of their mean size) from canonical CCSD(T) on average, and at most 0.04 eV (3%), and bound every complex a little too weakly.", "charges_and_bond_orders": "Charges, Wiberg's bond orders (both in intrinsic atomic orbitals) and frontier levels are ωB97M-V's in SMD. Atoms are numbered by their lines in that point's own structure, and angles are in degrees.", "free_energies": "A free energy adds to each method's energy the zero-point and thermal terms of a rigid rotor and harmonic oscillator, with Grimme's free-rotor entropy for soft modes, at 1 mol/L. Each state is the lowest arrangement that was found for it, with no symmetry number or entropy of conformers, so values are for one bond. Changes of conformer and of hydrogen bonds, the moves of protons away from an intermediate's centre or within the reactants' and products' complexes, and a metal's uptake of water are all taken to be fast.", "barriers_and_rates": "The barrier is the largest rise in free energy along the path, from the separate reactants, their complex, or any intermediate that is reached before that rise's top. B3LYP-D4, with estimated thermal terms, judges which minima off the path are so reached. But where such a minimum seemed deep enough to raise the barrier, and its way in lay within about 30 kJ/mol of that top, ωB97M-V at 25 °C settles it for all methods. Every method's barrier is along the path that is lowest by ωB97M-V, which needn't be its own lowest. Rates are Eyring's, with no tunnelling or recrossing. The continuum is that of pure water at 25 °C at every temperature, which is a rough stand-in for a hot or concentrated bath, and its own entropy is counted in the energy. Bringing molecules together costs a gas's entropy here, so a barrier from the separate reactants probably grows too fast with temperature, by roughly 15 kJ/mol in 100 K, and these rates give no reliable activation energy."}, "known_errors": "These calculations missed their check against measurements, in every method. On 31 measured rates of molecules in water, ωB97M-V's barriers are 13 kJ/mol (17%) off on average, which is over a hundredfold in rate. It orders 49 of 53 clearly different pairs of molecules' rates rightly, but its differences are about as far off as the measured ones are large. Against 19 etch rates of Si, Ge and their compounds, each taken as one site's barrier, it's 27 kJ/mol (30%) off, and orders only 16 of 21 clear pairs rightly, so it doesn't predict selectivities. Its 22 activation energies are 30 kJ/mol (51%) too low on average. No molecule tested an oxidation, fluoride's attack on Si, or any bond of Si or Ge but Si–O, and nothing tested HfO₂, ZrO₂, a low-k film or any III–V compound but AlN. For Si–N bonds, ωB97M-V's barriers are 38 kJ/mol (40%) too low on average against six etch rates of silicon nitride, and they wrongly make it faster than silica in dilute HF. In our own tests, three new searches in place of the one, with an earlier and less thorough way of following them up, moved 102 barriers by 4 kJ/mol (6%) on average, 13 of them by over 10, and by at most 26. Converging and vibrating the structures again in a triple-zeta basis on every atom moved 21 smaller cases' barriers by 1.2 kJ/mol (1.4%) on average, and by at most 4. The forces leave out the grid's response. Adding it, on a finer grid, moved 34 structures' free energies by 0.3 kJ/mol on average (0.4% of a typical barrier), and by at most 3.", "separate_reactants": {"about": "The zero of every level is the cluster alone at 1 mol/L, and the etchant together with its waters at 1 mol/L, each in the continuum.", "cluster": {"centre": "Si2", "centre's_charge": 1.8, "centre's_neighbours": [{"atoms": "Si2–N6", "group": "NH(Si), which leaves", "length_ang": 1.714, "bond_order": 0.77, "charge": -1.21, "hydrogen_bonds_accepted": 0}, {"atoms": "Si2–O1", "group": "OH", "length_ang": 1.656, "bond_order": 0.73, "charge": -0.91, "hydrogen_bonds_accepted": 0, "angle_from_the_leaving_atom": 102}, {"atoms": "Si2–O3", "group": "OH", "length_ang": 1.655, "bond_order": 0.76, "charge": -0.91, "hydrogen_bonds_accepted": 0, "angle_from_the_leaving_atom": 111}, {"atoms": "Si2–C4", "group": "CH₂(Si)", "length_ang": 1.851, "bond_order": 0.77, "charge": -1.14, "angle_from_the_leaving_atom": 115}], "highest_filled_eV": -9.756, "lowest_empty_eV": 0.785}, "etchant_with_its_waters": {"molecules": "F⁻ + 3 H₂O", "highest_filled_eV": -11.043, "imaginary_modes_counted_as_real_per_cm": ["44i"]}}, "mechanism": "associative: the centre takes a new group, and the bond breaks afterwards", "lowest_path_found": [{"point": "the reactants' complex", "molecules": "Si₃CH₁₁NO₂ + F⁻ + 3 H₂O", "free_energy_at_25_C_kJ_per_mol": {"ωB97M-V": 21.9, "PBE0-D3(BJ)": 15.6, "r²SCAN-D4": 9.9, "LC-ωPBE-D3(BJ)": 26.2, "ωB97M-V in C-PCM": 16.2}, "energy_without_thermal_terms_by_ωB97M-V_kJ_per_mol": -59.8, "centre": "Si2", "centre's_charge": 1.77, "centre's_neighbours": [{"atoms": "Si2–N6", "group": "NH(Si), which leaves", "length_ang": 1.745, "bond_order": 0.71, "charge": -1.19, "hydrogen_bonds_accepted": 1}, {"atoms": "Si2–O1", "group": "OH", "length_ang": 1.636, "bond_order": 0.8, "charge": -0.94, "hydrogen_bonds_accepted": 0, "angle_from_the_leaving_atom": 109}, {"atoms": "Si2–O3", "group": "OH", "length_ang": 1.646, "bond_order": 0.77, "charge": -0.93, "hydrogen_bonds_accepted": 0, "angle_from_the_leaving_atom": 106}, {"atoms": "Si2–C4", "group": "CH₂(Si)", "length_ang": 1.854, "bond_order": 0.78, "charge": -1.12, "angle_from_the_leaving_atom": 113}]}, {"point": "saddle 1", "what": "Between the two ends of its descents, Si2–F8 forms.", "unstable_mode_per_cm": "121i", "that_mode_mostly_changes": ["Si2–F8"], "free_energy_at_25_C_kJ_per_mol": {"ωB97M-V": 47.1, "PBE0-D3(BJ)": 54.9, "r²SCAN-D4": 45.5, "LC-ωPBE-D3(BJ)": 57.5, "ωB97M-V in C-PCM": 50.2}, "energy_without_thermal_terms_by_ωB97M-V_kJ_per_mol": -32.7, "centre": "Si2", "centre's_charge": 1.76, "centre's_neighbours": [{"atoms": "Si2–N6", "group": "NH(Si), which leaves", "length_ang": 1.732, "bond_order": 0.75, "charge": -1.18, "hydrogen_bonds_accepted": 0}, {"atoms": "Si2–O1", "group": "OH", "length_ang": 1.677, "bond_order": 0.72, "charge": -0.91, "hydrogen_bonds_accepted": 0, "angle_from_the_leaving_atom": 119}, {"atoms": "Si2–O3", "group": "OH", "length_ang": 1.714, "bond_order": 0.62, "charge": -0.94, "hydrogen_bonds_accepted": 0, "angle_from_the_leaving_atom": 98}, {"atoms": "Si2–C4", "group": "CH₂(Si)", "length_ang": 1.871, "bond_order": 0.75, "charge": -1.11, "angle_from_the_leaving_atom": 119}, {"atoms": "Si2–F8", "group": "F", "length_ang": 2.171, "bond_order": 0.22, "charge": -0.66, "hydrogen_bonds_accepted": 2, "angle_from_the_leaving_atom": 82}]}, {"point": "intermediate 1", "what": "an adduct", "molecules": "Si₃CH₁₁NO₂F⁻ + 3 H₂O", "free_energy_at_25_C_kJ_per_mol": {"ωB97M-V": 40.5, "PBE0-D3(BJ)": 46.1, "r²SCAN-D4": 36.8, "LC-ωPBE-D3(BJ)": 50.4, "ωB97M-V in C-PCM": 36.3}, "energy_without_thermal_terms_by_ωB97M-V_kJ_per_mol": -45.2, "centre": "Si2", "centre's_charge": 1.76, "centre's_neighbours": [{"atoms": "Si2–N6", "group": "NH(Si), which leaves", "length_ang": 1.76, "bond_order": 0.71, "charge": -1.16, "hydrogen_bonds_accepted": 1}, {"atoms": "Si2–O1", "group": "OH", "length_ang": 1.771, "bond_order": 0.55, "charge": -0.91, "hydrogen_bonds_accepted": 1, "angle_from_the_leaving_atom": 90}, {"atoms": "Si2–O3", "group": "OH", "length_ang": 1.71, "bond_order": 0.66, "charge": -0.87, "hydrogen_bonds_accepted": 1, "angle_from_the_leaving_atom": 122}, {"atoms": "Si2–C4", "group": "CH₂(Si)", "length_ang": 1.888, "bond_order": 0.73, "charge": -1.11, "angle_from_the_leaving_atom": 122}, {"atoms": "Si2–F8", "group": "F", "length_ang": 1.801, "bond_order": 0.41, "charge": -0.66, "hydrogen_bonds_accepted": 0, "angle_from_the_leaving_atom": 86}]}, {"point": "saddle 2", "what": "Between the two ends of its descents, H28 moves from O11 to N6.", "unstable_mode_per_cm": "1060i", "that_mode_mostly_changes": ["O11–H28", "N6–H28"], "free_energy_at_25_C_kJ_per_mol": {"ωB97M-V": 80.5, "PBE0-D3(BJ)": 77.0, "r²SCAN-D4": 64.0, "LC-ωPBE-D3(BJ)": 85.6, "ωB97M-V in C-PCM": 75.3}, "energy_without_thermal_terms_by_ωB97M-V_kJ_per_mol": 0.6, "centre": "Si2", "centre's_charge": 1.78, "centre's_neighbours": [{"atoms": "Si2–N6", "group": "NH₂(Si), which leaves", "length_ang": 1.949, "bond_order": 0.47, "charge": -1.05, "hydrogen_bonds_accepted": 0}, {"atoms": "Si2–O1", "group": "OH", "length_ang": 1.676, "bond_order": 0.72, "charge": -0.93, "hydrogen_bonds_accepted": 0, "angle_from_the_leaving_atom": 93}, {"atoms": "Si2–O3", "group": "OH", "length_ang": 1.701, "bond_order": 0.67, "charge": -0.87, "hydrogen_bonds_accepted": 1, "angle_from_the_leaving_atom": 85}, {"atoms": "Si2–C4", "group": "CH₂(Si)", "length_ang": 1.888, "bond_order": 0.73, "charge": -1.11, "angle_from_the_leaving_atom": 94}, {"atoms": "Si2–F8", "group": "F", "length_ang": 1.752, "bond_order": 0.46, "charge": -0.67, "hydrogen_bonds_accepted": 0, "angle_from_the_leaving_atom": 174}], "other_changing_bonds": [{"atoms": "N6–H28", "length_ang": 1.275, "bond_order": 0.46}, {"atoms": "O11–H28", "length_ang": 1.254, "bond_order": 0.4}]}, {"point": "intermediate 2", "what": "an adduct", "molecules": "Si₃CH₁₂NO₂F + OH⁻ + 2 H₂O", "free_energy_at_25_C_kJ_per_mol": {"ωB97M-V": 66.1, "PBE0-D3(BJ)": 66.6, "r²SCAN-D4": 55.3, "LC-ωPBE-D3(BJ)": 73.5, "ωB97M-V in C-PCM": 62.9}, "energy_without_thermal_terms_by_ωB97M-V_kJ_per_mol": -14.6, "centre": "Si2", "centre's_charge": 1.79, "centre's_neighbours": [{"atoms": "Si2–N6", "group": "NH₂(Si), which leaves", "length_ang": 2.071, "bond_order": 0.36, "charge": -0.95, "hydrogen_bonds_accepted": 0}, {"atoms": "Si2–O1", "group": "OH", "length_ang": 1.65, "bond_order": 0.77, "charge": -0.96, "hydrogen_bonds_accepted": 0, "angle_from_the_leaving_atom": 91}, {"atoms": "Si2–O3", "group": "OH", "length_ang": 1.687, "bond_order": 0.7, "charge": -0.9, "hydrogen_bonds_accepted": 0, "angle_from_the_leaving_atom": 82}, {"atoms": "Si2–C4", "group": "CH₂(Si)", "length_ang": 1.881, "bond_order": 0.73, "charge": -1.12, "angle_from_the_leaving_atom": 91}, {"atoms": "Si2–F8", "group": "F", "length_ang": 1.724, "bond_order": 0.49, "charge": -0.66, "hydrogen_bonds_accepted": 0, "angle_from_the_leaving_atom": 174}]}, {"point": "saddle 3", "what": "Between the two ends of its descents, Si2–N6 breaks and H24 moves from O1 to O9.", "unstable_mode_per_cm": "302i", "that_mode_mostly_changes": ["O9–H24", "O1–H24"], "free_energy_at_25_C_kJ_per_mol": {"ωB97M-V": 62.0, "PBE0-D3(BJ)": 62.4, "r²SCAN-D4": 49.5, "LC-ωPBE-D3(BJ)": 70.4, "ωB97M-V in C-PCM": 56.9}, "energy_without_thermal_terms_by_ωB97M-V_kJ_per_mol": -9.3, "note": "By ωB97M-V, with the thermal terms, it lies under a neighbouring minimum, and so is no barrier from that side.", "centre": "Si2", "centre's_charge": 1.81, "centre's_neighbours": [{"atoms": "Si2–N6", "group": "NH₂(Si), which leaves", "length_ang": 2.322, "bond_order": 0.23, "charge": -0.98, "hydrogen_bonds_accepted": 0}, {"atoms": "Si2–O1", "group": "OH", "length_ang": 1.626, "bond_order": 0.83, "charge": -0.96, "hydrogen_bonds_accepted": 1, "angle_from_the_leaving_atom": 86}, {"atoms": "Si2–O3", "group": "OH", "length_ang": 1.677, "bond_order": 0.69, "charge": -0.9, "hydrogen_bonds_accepted": 0, "angle_from_the_leaving_atom": 80}, {"atoms": "Si2–C4", "group": "CH₂(Si)", "length_ang": 1.869, "bond_order": 0.75, "charge": -1.12, "angle_from_the_leaving_atom": 86}, {"atoms": "Si2–F8", "group": "F", "length_ang": 1.697, "bond_order": 0.52, "charge": -0.64, "hydrogen_bonds_accepted": 0, "angle_from_the_leaving_atom": 174}], "other_changing_bonds": [{"atoms": "O1–H24", "length_ang": 1.116, "bond_order": 0.52}, {"atoms": "O9–H24", "length_ang": 1.33, "bond_order": 0.34}], "other_imaginary_modes_counted_as_real_per_cm": ["13i"]}, {"point": "the products' complex", "molecules": "Si₂CH₆O₂F⁻ + SiH₅N + 3 H₂O", "free_energy_at_25_C_kJ_per_mol": {"ωB97M-V": 7.0, "PBE0-D3(BJ)": 3.7, "r²SCAN-D4": -6.5, "LC-ωPBE-D3(BJ)": 17.2, "ωB97M-V in C-PCM": 3.6}, "energy_without_thermal_terms_by_ωB97M-V_kJ_per_mol": -67.8, "centre": "Si2", "centre's_charge": 1.82, "centre's_neighbours": [{"atoms": "Si2–N6", "group": "NH₂(Si), which leaves", "length_ang": 3.807, "bond_order": 0, "charge": -1.01, "hydrogen_bonds_accepted": 1}, {"atoms": "Si2–O1", "group": "O", "length_ang": 1.587, "bond_order": 0.97, "charge": -1.09, "hydrogen_bonds_accepted": 2}, {"atoms": "Si2–O3", "group": "OH", "length_ang": 1.649, "bond_order": 0.75, "charge": -0.95, "hydrogen_bonds_accepted": 0}, {"atoms": "Si2–C4", "group": "CH₂(Si)", "length_ang": 1.86, "bond_order": 0.75, "charge": -1.14}, {"atoms": "Si2–F8", "group": "F", "length_ang": 1.651, "bond_order": 0.57, "charge": -0.61, "hydrogen_bonds_accepted": 0}]}], "barrier": {"at_25_C_kJ_per_mol": {"ωB97M-V": 80.5, "PBE0-D3(BJ)": 77.0, "r²SCAN-D4": 64.0, "LC-ωPBE-D3(BJ)": 85.6, "ωB97M-V in C-PCM": 75.3}, "range_over_the_methods_kJ_per_mol": 21.6, "that_range_as_percent_of_ωB97M-V's_barrier": 27, "by_ωB97M-V_it_runs": "from the separate reactants to saddle 2", "its_parts_by_ωB97M-V_kJ_per_mol": {"energy_in_a_vacuum": -67.3, "the_continuum": 67.9, "zero_point_energy": 11.6, "thermal_enthalpy": -9.1, "minus_T_times_entropy": 77.4}, "the_same_rise_by_the_structures'_B3LYP-D4_kJ_per_mol": 92.8}, "rates": [{"celsius": 25, "barrier_by_ωB97M-V_kJ_per_mol": 80.5, "log10_of_the_rate_per_second_with_1_mol_per_L_of_etchant": {"ωB97M-V": -1.3, "PBE0-D3(BJ)": -0.7, "r²SCAN-D4": 1.6, "LC-ωPBE-D3(BJ)": -2.2, "ωB97M-V in C-PCM": -0.4}, "log10_of_the_dilute_rate_constant_from_the_separate_reactants_by_ωB97M-V_L_per_mol_s": -1.3}, {"celsius": 80, "barrier_by_ωB97M-V_kJ_per_mol": 93.9, "log10_of_the_rate_per_second_with_1_mol_per_L_of_etchant": {"ωB97M-V": -1.0, "PBE0-D3(BJ)": -0.5, "r²SCAN-D4": 1.4, "LC-ωPBE-D3(BJ)": -1.8, "ωB97M-V in C-PCM": -0.3}}], "net_reaction": {"about": "That bond's reaction with the neutral reagent, between separate molecules in the continuum with no explicit water, each at 1 mol/L but for water, which is pure. Against eight measured equilibria, ωB97M-V's net reactions are 28 kJ/mol (109%) too favourable for the four in which HF replaces a borate's OH, and 6 (47%) off on average for the rest. Against the NBS tables (Wagman et al., J. Phys. Chem. Ref. Data 11, Suppl. 2, 1982), ωB97M-V in SMD hydrates a lone HF 14 kJ/mol (43%) too weakly, and a water 4 kJ/mol (16%) too strongly, which by itself makes the side with HF too high.", "smiles": "F + O[Si](O)(C[SiH3])N[SiH3] >> N[SiH3] + O[Si](O)(F)C[SiH3]", "free_energy_at_25_C_kJ_per_mol": {"ωB97M-V": -76.6, "PBE0-D3(BJ)": -71.6, "r²SCAN-D4": -81.1, "LC-ωPBE-D3(BJ)": -70.3, "CCSD(T)": -75.4, "ωB97M-V in C-PCM": -78.3}, "energy_without_thermal_terms_by_ωB97M-V_kJ_per_mol": -68.1}, "other_saddles_or_held_points": {"about": "These are the structures' own B3LYP-D4 energies, with no thermal terms, above the reactants' complex. None is on the paths above.", "list": [{"between": ["the products' complex", "intermediate 1"], "is_a_saddle": true, "energy_kJ_per_mol": 88.1, "changing_bonds_ang": ["Si–N 1.98", "N–H 1.27", "O–H 1.25"]}, {"between": ["the reactants' complex", "the products' complex"], "is_a_saddle": true, "energy_kJ_per_mol": 91.5, "changing_bonds_ang": ["Si–N 1.93", "Si–F 2.44"]}]}, "starts_in_the_search": 9520, "series": ["Si(OH)₂R–NHSiH₃, in which what changes is the group R on the centre", "Si(CH₂SiH₃)(OH)₂–NHSiH₃ with each etchant"], "structures_ang": {"the separate cluster": ["O 1.724 0.617 -0.516", "Si 0.727 -0.699 -0.399", "O 1.477 -2.098 -0.866", "C -0.741 -0.536 -1.515", "Si -1.819 0.973 -1.259", "N 0.370 -0.731 1.277", "Si 0.544 0.531 2.450", "H 1.904 0.996 -1.389", "H 2.237 -2.396 -0.343", "H -1.373 -1.432 -1.381", "H -0.397 -0.545 -2.565", "H -2.964 0.970 -2.208", "H -1.047 2.224 -1.479", "H -2.369 1.009 0.122", "H -0.027 -1.601 1.632", "H 0.018 1.818 1.931", "H -0.223 0.139 3.658", "H 1.958 0.762 2.850"], "the reactants' complex": ["O -0.427 1.476 -0.696", "Si 0.697 0.410 -0.170", "O 0.810 0.300 1.468", "C 2.345 0.983 -0.799", "Si 2.542 1.118 -2.653", "N 0.286 -1.192 -0.726", "Si 0.977 -2.666 -0.112", "F -2.885 1.231 -0.074", "O -1.436 -0.532 2.729", "O -2.524 -1.348 0.268", "O -2.804 1.863 2.431", "H -1.401 1.371 -0.457", "H 0.011 -0.020 1.970", "H 2.578 1.968 -0.355", "H 3.110 0.277 -0.430", "H 2.190 -0.162 -3.323", "H 3.946 1.448 -3.018", "H 1.667 2.181 -3.214", "H 0.050 -1.239 -1.721", "H 0.598 -3.769 -1.028", "H 2.461 -2.614 -0.016", "H 0.452 -2.953 1.246", "H -1.858 -0.974 1.955", "H -1.911 0.332 2.772", "H -1.629 -1.407 -0.131", "H -2.770 -0.397 0.114", "H -2.223 2.633 2.520", "H -2.852 1.683 1.447"], "saddle 1": ["O -1.656 -0.516 2.154", "Si -0.799 -0.898 0.764", "O -1.920 -2.043 0.156", "C 0.661 -2.055 0.939", "Si 1.521 -2.471 -0.664", "N -0.837 0.198 -0.577", "Si -1.712 0.007 -2.046", "F 0.516 0.617 1.592", "O 2.559 1.314 0.116", "O 0.883 3.373 -0.853", "O -0.598 3.006 1.540", "H -1.200 0.156 2.681", "H -2.853 -1.800 0.238", "H 1.413 -1.650 1.632", "H 0.292 -3.005 1.364", "H 0.583 -3.039 -1.666", "H 2.159 -1.275 -1.278", "H 2.601 -3.474 -0.451", "H -0.255 1.031 -0.518", "H -1.443 1.208 -2.881", "H -1.313 -1.189 -2.834", "H -3.184 -0.085 -1.847", "H 1.815 0.993 0.693", "H 2.691 0.605 -0.532", "H 1.540 2.677 -0.629", "H 0.284 3.361 -0.074", "H -0.206 2.096 1.605", "H -1.540 2.857 1.374"], "intermediate 1": ["O -0.753 -1.394 -0.112", "Si -0.529 0.192 0.644", "O 0.121 -0.543 2.045", "C -2.367 0.620 0.708", "Si -3.034 1.301 -0.893", "N 0.484 0.687 -0.707", "Si 1.122 2.274 -0.959", "F -0.098 1.778 1.383", "O 2.998 -0.896 -0.330", "O 1.086 -2.693 -1.626", "O 2.162 -2.311 1.931", "H -1.301 -1.997 0.408", "H 0.368 0.112 2.715", "H -2.578 1.357 1.500", "H -2.949 -0.290 0.935", "H -2.434 2.620 -1.225", "H -4.510 1.501 -0.836", "H -2.766 0.388 -2.037", "H 0.415 0.105 -1.541", "H 2.218 2.615 -0.016", "H 0.130 3.378 -0.924", "H 1.714 2.273 -2.328", "H 2.213 -0.309 -0.393", "H 2.827 -1.419 0.486", "H 1.893 -2.214 -1.356", "H 0.384 -2.251 -1.081", "H 1.365 -1.720 1.986", "H 1.820 -3.163 1.622"], "saddle 2": ["O 1.661 -0.159 -0.751", "Si 0.113 -0.768 -0.954", "O -0.426 -2.144 -0.112", "C -0.995 0.108 -2.207", "Si -0.198 1.626 -2.944", "N -0.581 0.241 0.562", "Si -2.172 -0.193 1.178", "F 0.756 -1.828 -2.193", "O 0.978 -2.524 2.321", "O 2.424 1.829 1.120", "O 0.979 0.177 2.551", "H 1.830 0.550 -0.099", "H -0.311 -2.957 -0.626", "H -1.237 -0.571 -3.041", "H -1.950 0.431 -1.762", "H 0.169 2.608 -1.886", "H -1.116 2.324 -3.888", "H 1.038 1.291 -3.699", "H -0.571 1.238 0.320", "H -2.038 -1.225 2.229", "H -3.088 -0.686 0.121", "H -2.788 1.016 1.786", "H 0.471 -2.523 1.483", "H 1.034 -1.555 2.528", "H 1.953 1.255 1.797", "H 3.370 1.696 1.283", "H 0.501 0.546 3.308", "H 0.194 0.198 1.573"], "intermediate 2": ["O 0.799 1.633 0.093", "Si -0.547 1.136 -0.724", "O -0.502 0.919 -2.396", "C -2.058 0.634 0.278", "Si -2.029 1.247 2.042", "N 0.147 -0.815 -0.731", "Si -0.686 -1.957 -1.816", "F -1.102 2.758 -0.910", "O 2.576 0.023 1.096", "O 0.860 -1.630 2.113", "O 3.132 -0.748 -1.306", "H 1.483 0.992 0.484", "H -0.825 1.689 -2.885", "H -2.220 -0.454 0.319", "H -2.953 1.073 -0.197", "H -0.928 0.620 2.822", "H -3.300 0.916 2.745", "H -1.850 2.721 2.120", "H 0.178 -1.164 0.241", "H -0.005 -1.943 -3.126", "H -0.595 -3.316 -1.226", "H -2.111 -1.591 -1.950", "H 3.226 0.472 1.653", "H 1.139 -0.772 -1.019", "H 3.027 -0.411 -0.350", "H 1.573 -0.971 1.803", "H 0.260 -1.104 2.662", "H 3.310 0.042 -1.835"], "saddle 3": ["O 0.797 -1.006 0.985", "Si 1.346 -0.057 -0.215", "O 0.881 -0.379 -1.795", "C 1.978 1.659 0.167", "Si 2.221 2.745 -1.334", "N -0.768 0.906 -0.206", "Si -1.964 0.112 -1.227", "F 2.863 -0.797 -0.386", "O -1.183 -0.443 2.306", "O -2.593 -2.584 1.810", "O -0.260 -3.512 0.510", "H -1.020 0.829 0.790", "H 1.538 -0.893 -2.288", "H 1.308 2.184 0.867", "H 2.958 1.560 0.666", "H 3.138 2.108 -2.316", "H 0.928 3.010 -2.019", "H 2.806 4.062 -0.961", "H -0.686 1.902 -0.426", "H -1.826 -1.354 -1.119", "H -3.341 0.474 -0.792", "H -1.788 0.569 -2.623", "H -0.943 -0.348 3.238", "H -0.087 -0.736 1.612", "H -3.295 -2.310 1.202", "H -2.088 -1.731 2.036", "H 0.215 -2.653 0.611", "H -1.136 -3.316 0.909"], "the products' complex": ["O 0.463 -1.403 -0.059", "Si 1.377 -0.281 0.591", "O 0.611 1.149 0.883", "C 2.225 -0.759 2.176", "Si 1.105 -1.385 3.538", "N -1.141 2.032 -1.082", "Si -0.177 2.623 -2.406", "F 2.586 0.092 -0.470", "O -0.157 -1.432 -2.602", "O -2.033 -1.508 0.769", "O -2.699 -0.584 -1.796", "H -2.131 -0.828 1.451", "H -0.041 1.465 0.192", "H 2.964 -1.550 1.960", "H 2.788 0.110 2.561", "H 1.869 -1.634 4.791", "H 0.034 -0.403 3.854", "H 0.451 -2.662 3.149", "H -1.727 1.214 -1.295", "H -0.958 3.088 -3.585", "H 0.634 3.760 -1.907", "H 0.713 1.522 -2.847", "H -1.728 2.733 -0.623", "H 0.347 -0.728 -3.035", "H 0.137 -1.407 -1.634", "H -1.060 -1.469 0.501", "H -1.850 -0.867 -2.207", "H -2.601 -0.889 -0.866"]}, "run_times": ["search by a learned potential (OrbMol-v2) plus a model of solvation (28 atoms): 724 s on 32 vCPUs (Intel Xeon).", "convergence of saddles, with the descents to their ends, by B3LYP-D4 in C-PCM water, in PySCF, 7 runs (28 atoms): 538 to 1,144 s each on 8 vCPUs (AMD EPYC).", "relaxation of the lowest candidates by B3LYP-D4 in C-PCM water, in PySCF, 5 runs (18 to 28 atoms): 223 to 476 s each on 8 vCPUs (AMD EPYC).", "vibrations by B3LYP-D4 in C-PCM water, in PySCF, 8 runs (18 to 28 atoms): 230 to 1,149 s each on 16 vCPUs (AMD EPYC, Intel Xeon).", "search by a learned potential (OrbMol-v2) plus a model of solvation, 3 runs (10 to 18 atoms): 39 to 190 s each on 16 vCPUs (AMD EPYC, Intel Xeon).", "relaxation of the lowest candidates by B3LYP-D4 in C-PCM water, in PySCF, 4 runs (2 to 13 atoms): 12 to 165 s each on 4 vCPUs (AMD EPYC, Intel Xeon).", "vibrations by B3LYP-D4 in C-PCM water, in PySCF, 4 runs (2 to 13 atoms): 7 to 311 s each on 4 vCPUs (AMD EPYC, Intel Xeon).", "search by a learned potential (OrbMol-v2) plus a model of solvation, 2 runs (2 to 7 atoms): 11 to 22 s each on 4 vCPUs (AMD EPYC).", "def2-TZVPD single points in PySCF, in four functionals in SMD water, and in ωB97M-V also in C-PCM and a vacuum, 12 runs (2 to 28 atoms): 11 to 1,119 s each on 4 vCPUs (AMD EPYC, Intel Xeon)."]}